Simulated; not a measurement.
{"material": "amorphous ZrO₂ on In₂AsP", "family": "amorphous insulators on silicon, germanium and other cubic channels", "design": {"channel": "In2AsP", "host": "Zr", "guest": null, "share": 0.4, "nitrogen": 0}, "what": "one periodic stack of amorphous ZrO₂ and In₂AsP(001), with two interfaces", "formula": "In48Zr48As20O108P20", "method": "A stack is periodic, with two abrupt interfaces on In₂AsP(001), and has no native oxide, interlayer, hydrogen or fixed charge. Both of the channel's faces end in In. The insulator has just enough extra anions to take the electrons of the faces' cut bonds. The channel is an unstrained, ordered cell of eight atoms, and not a random alloy. The insulator was melted and quenched between the faces by the learned potential PET-MAD, with every mass set to 25 u, under restraints that keep the channel whole, its back bonds free of anions, the anions apart and the film unpolarised. Then r²SCAN relaxed it for up to about eight steps at one k-point, with the channel's inner planes held, and lined up the two sides by the potentials at their atoms. The insulator's edges are medians over 6 cells of the glass alone, which PET-MAD quenched and r²SCAN relaxed. They are from PBE0 with 1/ε∞ of exact exchange, in one snapshot of PET-MAD's zero-point and 300 K vibrations. The channel's edges are HSE06's at r²SCAN's lattice, with the valence edge raised as spin–orbit coupling raises r²SCAN's. The code is our DFT code, but for the channel's lattice and spin–orbit shift and the glass's ε∞, which are VASP's.", "check_against_measurements": {"summary": "This method failed its check, against internal photoemission from one group on 12 channels and photoemission from seven groups on silicon. Between channels, a change in the insulator's conduction edge over the channel's valence edge was 0.68 eV off (root mean square), where 0.5 was allowed and predicting no change gives 0.70. A change of insulator was 0.69 eV off for electrons, against 0.64, and 0.87 for holes, against 0.92. Without silica, both were about twice as far off as predicting no change. Against internal photoemission, the conduction edges of insulators other than silica lay 0.5 eV too low on silicon, on average, and 0.5 eV too high on germanium. Barriers for holes were 0.7 eV too high on average, and Al₂O₃'s and HfO₂'s on silicon 0.9 to 2.3 eV too high. Nine of the alloy channels weren't compared, SiGe among them. The channel's gap, which the barrier for electrons subtracts, is unchecked, as are the density, the permittivity and the bonds.", "properties": {}}, "caveats": ["The potential feels no long-range field, and it sets where the ions near the interface end up, and so the interface's dipole. Melting eight pairs again in r²SCAN moved their mean barriers by up to 0.7 eV, and the standard errors leave that out.", "A stack has a gap if r²SCAN gives it over 0.3 eV at its one k-point. The others are averaged in, and the mean is unsound if they are the majority.", "By our own rule, a cell is partly crystallised if its cations' strongest Bragg peak is over half a perfect crystal's. Glassy ones have 0.15 to 0.4 of it, and some lie between.", "The hybrid's gaps of these glasses can miss those of real films by about 2 eV either way. Silica's is 9.9 eV against a measured 8.9 (Afanas'ev and Stesmans, 2000)."], "this_stack": {"electron_barrier_ev": 2.399, "hole_barrier_ev": 2.305, "r2scan_gap_at_one_k_point_ev": 1.534}, "mean_of_all_stacks": {"electron_barrier_ev": 2.43, "hole_barrier_ev": 2.275, "percent_with_a_gap": 100.0}, "partly_crystallised": false, "strongest_bragg_peak_of_the_cations": 0.317, "mean_atom_of_the_channel_faces": {"bonds_to_insulator_anions": 2.375, "bonds_to_insulator_cations": 0.062, "bonds_along_the_face": 0.0, "share_with_under_four_bonds": 0.0}, "largest_force_left_ev_angstrom": 0.902, "quench_ps": 13.8, "structure_from_learned_potential": {"lattice_angstrom": [[12.012, 0.0, 0.0], [0.0, 12.012, 0.0], [0.0, 0.0, 32.785]], "sites_fractional": [["In", 0.9825, 0.9993, 0.4557], ["In", 0.2917, 0.2613, 0.4641], ["In", 0.9981, 0.4854, 0.4581], ["In", 0.2675, 0.7872, 0.4503], ["In", 0.5092, 0.9723, 0.4618], ["In", 0.7639, 0.2986, 0.4703], ["In", 0.5154, 0.5064, 0.4606], ["In", 0.7506, 0.753, 0.4564], ["P", 0.1368, 0.365, 0.4189], ["As", 0.3901, 0.1172, 0.4164], ["P", 0.124, 0.8925, 0.4108], ["As", 0.3762, 0.6263, 0.4144], ["P", 0.635, 0.3826, 0.4139], ["As", 0.8666, 0.1462, 0.4162], ["P", 0.631, 0.874, 0.4099], ["As", 0.8847, 0.6247, 0.413], ["In", 0.0073, 0.2503, 0.3683], ["In", 0.2532, 0.0099, 0.366], ["In", 0.0085, 0.7532, 0.3667], ["In", 0.246, 0.5002, 0.3685], ["In", 0.5117, 0.2528, 0.3688], ["In", 0.7508, 0.0086, 0.3675], ["In", 0.5052, 0.7489, 0.3666], ["In", 0.7505, 0.5042, 0.3666], ["P", 0.125, 0.125, 0.3206], ["As", 0.375, 0.375, 0.3206], ["P", 0.125, 0.625, 0.3206], ["As", 0.375, 0.875, 0.3206], ["P", 0.625, 0.125, 0.3206], ["As", 0.875, 0.375, 0.3206], ["P", 0.625, 0.625, 0.3206], ["As", 0.875, 0.875, 0.3206], ["In", 0.004, 0.0, 0.2748], ["In", 0.246, 0.25, 0.2748], ["In", 0.004, 0.5, 0.2748], ["In", 0.246, 0.75, 0.2748], ["In", 0.504, 0.0, 0.2748], ["In", 0.746, 0.25, 0.2748], ["In", 0.504, 0.5, 0.2748], ["In", 0.746, 0.75, 0.2748], ["P", 0.125, 0.375, 0.229], ["As", 0.375, 0.125, 0.229], ["P", 0.125, 0.875, 0.229], ["As", 0.375, 0.625, 0.229], ["P", 0.625, 0.375, 0.229], ["As", 0.875, 0.125, 0.229], ["P", 0.625, 0.875, 0.229], ["As", 0.875, 0.625, 0.229], ["In", 0.004, 0.25, 0.1832], ["In", 0.246, 0.0, 0.1832], ["In", 0.004, 0.75, 0.1832], ["In", 0.246, 0.5, 0.1832], ["In", 0.504, 0.25, 0.1832], ["In", 0.746, 0.0, 0.1832], ["In", 0.504, 0.75, 0.1832], ["In", 0.746, 0.5, 0.1832], ["P", 0.125, 0.125, 0.1374], ["As", 0.375, 0.375, 0.1374], ["P", 0.125, 0.625, 0.1374], ["As", 0.375, 0.875, 0.1374], ["P", 0.625, 0.125, 0.1374], ["As", 0.875, 0.375, 0.1374], ["P", 0.625, 0.625, 0.1374], ["As", 0.875, 0.875, 0.1374], ["In", 0.0032, 0.0055, 0.0911], ["In", 0.2456, 0.2527, 0.089], ["In", 0.9982, 0.508, 0.0913], ["In", 0.2449, 0.7511, 0.0931], ["In", 0.4958, 0.0103, 0.0922], ["In", 0.7428, 0.2554, 0.091], ["In", 0.5006, 0.502, 0.0892], ["In", 0.7476, 0.7506, 0.0926], ["P", 0.1304, 0.3929, 0.0473], ["As", 0.3866, 0.1341, 0.0387], ["P", 0.1333, 0.8833, 0.0473], ["As", 0.3703, 0.6363, 0.0445], ["P", 0.6293, 0.3814, 0.0421], ["As", 0.8804, 0.1393, 0.0435], ["P", 0.6287, 0.8891, 0.0517], ["As", 0.8735, 0.636, 0.0441], ["In", 0.9799, 0.3033, 0.0038], ["In", 0.2472, 0.0047, 0.9988], ["In", 0.0177, 0.7594, 0.0013], ["In", 0.2461, 0.5173, 0.9933], ["In", 0.5441, 0.2389, 0.9925], ["In", 0.7572, 0.9958, 0.0044], ["In", 0.5165, 0.766, 0.0071], ["In", 0.7297, 0.5259, 0.9941], ["O", 0.04, 0.7673, 0.7522], ["O", 0.0504, 0.5378, 0.5171], ["O", 0.6589, 0.1107, 0.9686], ["Zr", 0.7319, 0.48, 0.7779], ["O", 0.3034, 0.2549, 0.8945], ["O", 0.0418, 0.4709, 0.7608], ["O", 0.9433, 0.131, 0.6281], ["Zr", 0.3588, 0.4168, 0.9107], ["Zr", 0.784, 0.2074, 0.8236], ["O", 0.301, 0.6241, 0.5624], ["O", 0.5099, 0.8175, 0.9459], ["Zr", 0.7475, 0.5637, 0.6323], ["Zr", 0.8161, 0.9324, 0.843], ["O", 0.004, 0.3414, 0.6765], ["Zr", 0.6175, 0.378, 0.8874], ["O", 0.0266, 0.6174, 0.682], ["O", 0.5224, 0.7611, 0.5496], ["O", 0.6132, 0.415, 0.7449], ["O", 0.5268, 0.3177, 0.9369], ["O", 0.8259, 0.7482, 0.7261], ["O", 0.5638, 0.8081, 0.6799], ["O", 0.8431, 0.3413, 0.7896], ["Zr", 0.1343, 0.6578, 0.5495], ["Zr", 0.1422, 0.9508, 0.8998], ["O", 0.8242, 0.2409, 0.7015], ["O", 0.3054, 0.8225, 0.6895], ["O", 0.155, 0.1276, 0.9697], ["Zr", 0.5555, 0.7956, 0.6165], ["Zr", 0.92, 0.47, 0.556], ["Zr", 0.779, 0.0193, 0.6255], ["O", 0.0975, 0.8423, 0.6679], ["O", 0.2152, 0.4764, 0.6362], ["O", 0.6692, 0.8649, 0.8213], ["O", 0.4549, 0.0566, 0.8095], ["O", 0.7318, 0.2398, 0.8849], ["Zr", 0.1803, 0.8603, 0.7289], ["O", 0.7723, 0.5423, 0.5659], ["O", 0.9884, 0.8977, 0.8739], ["O", 0.7638, 0.9749, 0.7582], ["O", 0.6585, 0.1, 0.6599], ["O", 0.9881, 0.7617, 0.5598], ["O", 0.8764, 0.4381, 0.9802], ["O", 0.5062, 0.0449, 0.8973], ["O", 0.2558, 0.5089, 0.8761], ["O", 0.2777, 0.9209, 0.9436], ["Zr", 0.3567, 0.5262, 0.6136], ["O", 0.8884, 0.4608, 0.6271], ["O", 0.3353, 0.2051, 0.525], ["Zr", 0.9411, 0.1447, 0.5585], ["O", 0.4067, 0.6381, 0.8127], ["Zr", 0.7802, 0.6037, 0.8755], ["O", 0.5168, 0.2747, 0.8536], ["O", 0.4136, 0.3984, 0.5863], ["O", 0.1712, 0.024, 0.6296], ["Zr", 0.5667, 0.4204, 0.6865], ["Zr", 0.4006, 0.1585, 0.857], ["O", 0.0955, 0.5965, 0.971], ["Zr", 0.0561, 0.4838, 0.649], ["Zr", 0.0728, 0.8105, 0.8198], ["O", 0.8262, 0.187, 0.5155], ["Zr", 0.8827, 0.871, 0.5343], ["O", 0.8466, 0.9997, 0.6875], ["O", 0.2486, 0.3733, 0.9561], ["O", 0.1949, 0.811, 0.8678], ["O", 0.628, 0.6376, 0.4752], ["Zr", 0.0273, 0.0093, 0.6593], ["O", 0.7831, 0.9661, 0.9064], ["O", 0.1097, 0.6345, 0.8282], ["O", 0.0288, 0.3403, 0.9415], ["O", 0.3909, 0.8644, 0.4871], ["O", 0.4518, 0.521, 0.6628], ["O", 0.6039, 0.0234, 0.5089], ["Zr", 0.4067, 0.8851, 0.903], ["O", 0.3029, 0.9423, 0.5695], ["O", 0.9352, 0.5054, 0.8787], ["O", 0.0529, 0.8508, 0.9454], ["Zr", 0.903, 0.8962, 0.7392], ["O", 0.6477, 0.6382, 0.7769], ["O", 0.6074, 0.6392, 0.9792], ["Zr", 0.6645, 0.0896, 0.9061], ["O", 0.8427, 0.6958, 0.6374], ["O", 0.9321, 0.9085, 0.6217], ["Zr", 0.997, 0.7483, 0.6259], ["Zr", 0.2567, 0.8751, 0.6311], ["O", 0.883, 0.8642, 0.4727], ["O", 0.4018, 0.3821, 0.4829], ["O", 0.3017, 0.0071, 0.874], ["Zr", 0.9498, 0.3282, 0.7373], ["Zr", 0.6385, 0.6333, 0.5378], ["Zr", 0.978, 0.5112, 0.9397], ["O", 0.4291, 0.9926, 0.654], ["O", 0.1005, 0.1171, 0.8865], ["O", 0.8262, 0.7657, 0.8681], ["Zr", 0.092, 0.1649, 0.8211], ["O", 0.9225, 0.877, 0.7996], ["O", 0.494, 0.4945, 0.8848], ["O", 0.7662, 0.184, 0.5985], ["Zr", 0.7228, 0.1064, 0.7168], ["O", 0.2607, 0.1498, 0.817], ["Zr", 0.2556, 0.1135, 0.5707], ["Zr", 0.6021, 0.9999, 0.79], ["Zr", 0.1564, 0.2384, 0.927], ["Zr", 0.3589, 0.7945, 0.5447], ["O", 0.7088, 0.4671, 0.8414], ["Zr", 0.487, 0.1523, 0.6364], ["O", 0.0337, 0.5744, 0.5952], ["O", 0.8416, 0.4914, 0.7276], ["O", 0.8736, 0.4174, 0.4964], ["O", 0.6174, 0.68, 0.871], ["O", 0.4999, 0.272, 0.6764], ["O", 0.991, 0.0081, 0.5195], ["Zr", 0.6574, 0.7237, 0.7234], ["O", 0.6225, 0.2718, 0.5102], ["O", 0.3347, 0.1804, 0.6153], ["O", 0.7573, 0.7576, 0.5248], ["O", 0.3102, 0.9702, 0.7458], ["O", 0.6925, 0.0619, 0.8422], ["O", 0.2075, 0.7589, 0.5096], ["O", 0.5612, 0.0361, 0.7291], ["O", 0.6599, 0.5925, 0.6875], ["Zr", 0.4492, 0.9211, 0.7089], ["O", 0.6157, 0.6435, 0.6048], ["O", 0.3855, 0.7119, 0.8964], ["O", 0.6951, 0.5148, 0.9216], ["O", 0.6545, 0.9217, 0.6074], ["O", 0.8857, 0.5837, 0.8014], ["Zr", 0.9516, 0.6109, 0.7416], ["O", 0.3936, 0.5418, 0.9528], ["O", 0.1066, 0.1674, 0.5596], ["O", 0.6873, 0.1666, 0.7753], ["O", 0.8123, 0.0088, 0.5625], ["O", 0.5401, 0.1897, 0.5783], ["Zr", 0.5414, 0.7347, 0.8174], ["Zr", 0.0256, 0.4854, 0.8254], ["O", 0.0525, 0.9809, 0.7225], ["Zr", 0.6737, 0.1348, 0.5425], ["O", 0.2263, 0.808, 0.7874], ["O", 0.8785, 0.6543, 0.933], ["O", 0.8503, 0.8662, 0.9812], ["O", 0.1662, 0.7595, 0.6017], ["O", 0.1281, 0.9786, 0.8174], ["Zr", 0.8471, 0.2949, 0.6388], ["Zr", 0.301, 0.9617, 0.8099], ["O", 0.4272, 0.8559, 0.8388], ["O", 0.5375, 0.8316, 0.7593], ["O", 0.9074, 0.1041, 0.8289], ["O", 0.0341, 0.2128, 0.7645], ["Zr", 0.5228, 0.6298, 0.9234], ["O", 0.6988, 0.3928, 0.6476], ["O", 0.9362, 0.3163, 0.5774], ["Zr", 0.4749, 0.3273, 0.5366], ["Zr", 0.8947, 0.8275, 0.9236], ["Zr", 0.2826, 0.657, 0.8505], ["O", 0.5479, 0.4911, 0.5268], ["O", 0.0742, 0.3286, 0.8392], ["O", 0.391, 0.7787, 0.6116]]}, "structure_after_r2scan": {"lattice_angstrom": [[12.012, 0.0, 0.0], [0.0, 12.012, 0.0], [0.0, 0.0, 32.785]], "sites_fractional": [["In", 0.9775, 0.9917, 0.4563], ["In", 0.2852, 0.2589, 0.4636], ["In", 0.9938, 0.4798, 0.4601], ["In", 0.2681, 0.7813, 0.4506], ["In", 0.5029, 0.9682, 0.462], ["In", 0.7609, 0.2957, 0.4714], ["In", 0.5134, 0.4997, 0.4608], ["In", 0.7441, 0.7476, 0.4568], ["P", 0.1326, 0.3631, 0.4186], ["As", 0.387, 0.1153, 0.4164], ["P", 0.1233, 0.8881, 0.4117], ["As", 0.376, 0.6221, 0.4143], ["P", 0.6344, 0.378, 0.4138], ["As", 0.8648, 0.142, 0.4168], ["P", 0.627, 0.871, 0.41], ["As", 0.8841, 0.6219, 0.4142], ["In", 0.0038, 0.2467, 0.3685], ["In", 0.251, 0.0075, 0.3665], ["In", 0.0064, 0.7506, 0.3673], ["In", 0.2439, 0.4984, 0.3687], ["In", 0.5096, 0.2502, 0.3691], ["In", 0.7488, 0.006, 0.3682], ["In", 0.5028, 0.7465, 0.3666], ["In", 0.7498, 0.503, 0.3673], ["P", 0.125, 0.125, 0.3206], ["As", 0.375, 0.375, 0.3206], ["P", 0.125, 0.625, 0.3206], ["As", 0.375, 0.875, 0.3206], ["P", 0.625, 0.125, 0.3206], ["As", 0.875, 0.375, 0.3206], ["P", 0.625, 0.625, 0.3206], ["As", 0.875, 0.875, 0.3206], ["In", 0.004, 0.0, 0.2748], ["In", 0.246, 0.25, 0.2748], ["In", 0.004, 0.5, 0.2748], ["In", 0.246, 0.75, 0.2748], ["In", 0.504, 0.0, 0.2748], ["In", 0.746, 0.25, 0.2748], ["In", 0.504, 0.5, 0.2748], ["In", 0.746, 0.75, 0.2748], ["P", 0.125, 0.375, 0.229], ["As", 0.375, 0.125, 0.229], ["P", 0.125, 0.875, 0.229], ["As", 0.375, 0.625, 0.229], ["P", 0.625, 0.375, 0.229], ["As", 0.875, 0.125, 0.229], ["P", 0.625, 0.875, 0.229], ["As", 0.875, 0.625, 0.229], ["In", 0.004, 0.25, 0.1832], ["In", 0.246, 0.0, 0.1832], ["In", 0.004, 0.75, 0.1832], ["In", 0.246, 0.5, 0.1832], ["In", 0.504, 0.25, 0.1832], ["In", 0.746, 0.0, 0.1832], ["In", 0.504, 0.75, 0.1832], ["In", 0.746, 0.5, 0.1832], ["P", 0.125, 0.125, 0.1374], ["As", 0.375, 0.375, 0.1374], ["P", 0.125, 0.625, 0.1374], ["As", 0.375, 0.875, 0.1374], ["P", 0.625, 0.125, 0.1374], ["As", 0.875, 0.375, 0.1374], ["P", 0.625, 0.625, 0.1374], ["As", 0.875, 0.875, 0.1374], ["In", 0.0065, 0.0001, 0.0917], ["In", 0.2483, 0.2481, 0.0891], ["In", 0.0014, 0.5018, 0.0897], ["In", 0.2472, 0.7489, 0.0923], ["In", 0.4975, 0.0049, 0.0913], ["In", 0.7446, 0.2519, 0.0908], ["In", 0.5041, 0.497, 0.0882], ["In", 0.7509, 0.7441, 0.0926], ["P", 0.1273, 0.3757, 0.0438], ["As", 0.3805, 0.1229, 0.0369], ["P", 0.128, 0.8746, 0.046], ["As", 0.3663, 0.6249, 0.0436], ["P", 0.6317, 0.372, 0.0399], ["As", 0.8728, 0.12, 0.0443], ["P", 0.6218, 0.8714, 0.0511], ["As", 0.8642, 0.6194, 0.0434], ["In", 0.9698, 0.2774, 0.0037], ["In", 0.2426, 0.9909, 0.9955], ["In", 0.0091, 0.7422, 0.0028], ["In", 0.2348, 0.5087, 0.993], ["In", 0.553, 0.2118, 0.9958], ["In", 0.7563, 0.9689, 0.0044], ["In", 0.5154, 0.7448, 0.0045], ["In", 0.7315, 0.5094, 0.9857], ["O", 0.0258, 0.7628, 0.7531], ["O", 0.0511, 0.5215, 0.5196], ["O", 0.6544, 0.0763, 0.9716], ["Zr", 0.7177, 0.4653, 0.7798], ["O", 0.2969, 0.2508, 0.8958], ["O", 0.0225, 0.4366, 0.7755], ["O", 0.9345, 0.1194, 0.6256], ["Zr", 0.3093, 0.4218, 0.9006], ["Zr", 0.7694, 0.1792, 0.8236], ["O", 0.2954, 0.6066, 0.5674], ["O", 0.4973, 0.7823, 0.9421], ["Zr", 0.7519, 0.5583, 0.6352], ["Zr", 0.7955, 0.9125, 0.8478], ["O", 0.9852, 0.3267, 0.6796], ["Zr", 0.6087, 0.3487, 0.8874], ["O", 0.0368, 0.5734, 0.7016], ["O", 0.5141, 0.7433, 0.5506], ["O", 0.5986, 0.407, 0.7442], ["O", 0.5627, 0.246, 0.9348], ["O", 0.8264, 0.7162, 0.7302], ["O", 0.5508, 0.7987, 0.6807], ["O", 0.8062, 0.3106, 0.7866], ["Zr", 0.1362, 0.6427, 0.5503], ["Zr", 0.1279, 0.9338, 0.906], ["O", 0.8043, 0.2163, 0.6999], ["O", 0.2889, 0.8131, 0.6894], ["O", 0.1549, 0.0802, 0.951], ["Zr", 0.551, 0.7777, 0.6177], ["Zr", 0.9198, 0.4617, 0.5588], ["Zr", 0.7706, 0.007, 0.6227], ["O", 0.0873, 0.8312, 0.6646], ["O", 0.2058, 0.45, 0.6409], ["O", 0.6521, 0.8444, 0.8216], ["O", 0.4415, 0.0275, 0.813], ["O", 0.732, 0.2195, 0.8833], ["Zr", 0.165, 0.85, 0.7297], ["O", 0.7752, 0.5376, 0.5672], ["O", 0.9706, 0.8746, 0.8737], ["O", 0.7189, 0.9087, 0.7417], ["O", 0.6366, 0.0689, 0.6566], ["O", 0.9825, 0.7457, 0.5556], ["O", 0.8866, 0.4249, 0.9815], ["O", 0.4883, 0.0189, 0.9001], ["O", 0.2186, 0.5032, 0.8568], ["O", 0.2703, 0.8823, 0.9454], ["Zr", 0.3433, 0.5033, 0.6158], ["O", 0.8906, 0.4517, 0.6277], ["O", 0.3287, 0.2013, 0.5237], ["Zr", 0.9378, 0.1371, 0.5577], ["O", 0.3978, 0.617, 0.8066], ["Zr", 0.7822, 0.5758, 0.8717], ["O", 0.519, 0.2315, 0.8536], ["O", 0.4093, 0.3823, 0.5868], ["O", 0.1585, 0.0188, 0.627], ["Zr", 0.5628, 0.4158, 0.6857], ["Zr", 0.3902, 0.1323, 0.861], ["O", 0.0856, 0.5918, 0.9739], ["Zr", 0.0494, 0.4719, 0.6561], ["Zr", 0.0468, 0.8038, 0.8198], ["O", 0.822, 0.1819, 0.5154], ["Zr", 0.8753, 0.8634, 0.5351], ["O", 0.8388, 0.9819, 0.6839], ["O", 0.1736, 0.3984, 0.9385], ["O", 0.1749, 0.8039, 0.8656], ["O", 0.6289, 0.6262, 0.4757], ["Zr", 0.0163, 0.997, 0.6571], ["O", 0.7689, 0.9484, 0.9098], ["O", 0.0709, 0.6298, 0.8173], ["O", 0.9978, 0.2836, 0.9409], ["O", 0.3869, 0.8603, 0.4882], ["O", 0.4473, 0.5163, 0.6618], ["O", 0.6019, 0.0173, 0.5079], ["Zr", 0.3901, 0.8571, 0.9032], ["O", 0.3028, 0.9435, 0.5682], ["O", 0.9481, 0.4783, 0.8789], ["O", 0.0383, 0.8322, 0.9462], ["Zr", 0.8869, 0.8707, 0.7371], ["O", 0.631, 0.6271, 0.7749], ["O", 0.5919, 0.6101, 0.9756], ["Zr", 0.6443, 0.0835, 0.9088], ["O", 0.8595, 0.6814, 0.6421], ["O", 0.9253, 0.901, 0.6141], ["Zr", 0.9971, 0.7462, 0.6194], ["Zr", 0.2536, 0.8765, 0.631], ["O", 0.874, 0.8605, 0.4731], ["O", 0.3969, 0.3782, 0.4821], ["O", 0.2855, 0.9855, 0.8764], ["Zr", 0.9226, 0.3116, 0.7391], ["Zr", 0.637, 0.6224, 0.539], ["Zr", 0.9945, 0.4802, 0.9403], ["O", 0.4051, 0.9851, 0.6548], ["O", 0.0739, 0.0815, 0.8802], ["O", 0.8021, 0.7446, 0.871], ["Zr", 0.0772, 0.1307, 0.818], ["O", 0.8919, 0.8672, 0.7984], ["O", 0.4721, 0.4527, 0.8869], ["O", 0.7494, 0.175, 0.6009], ["Zr", 0.7033, 0.0747, 0.7122], ["O", 0.2487, 0.1245, 0.8196], ["Zr", 0.2485, 0.1091, 0.5691], ["Zr", 0.5865, 0.9772, 0.7888], ["Zr", 0.1268, 0.2153, 0.9131], ["Zr", 0.3525, 0.7889, 0.5465], ["O", 0.693, 0.4387, 0.8417], ["Zr", 0.4737, 0.1434, 0.6352], ["O", 0.0406, 0.5725, 0.6001], ["O", 0.841, 0.4746, 0.735], ["O", 0.8696, 0.4137, 0.4981], ["O", 0.6018, 0.6449, 0.8688], ["O", 0.5005, 0.2661, 0.6729], ["O", 0.9866, 0.9966, 0.5201], ["Zr", 0.6538, 0.726, 0.7255], ["O", 0.6173, 0.2655, 0.5097], ["O", 0.3221, 0.1753, 0.615], ["O", 0.7504, 0.7514, 0.5247], ["O", 0.2957, 0.9533, 0.7475], ["O", 0.6737, 0.0395, 0.8445], ["O", 0.2143, 0.7371, 0.5089], ["O", 0.5359, 0.0281, 0.7293], ["O", 0.6615, 0.5915, 0.688], ["Zr", 0.4333, 0.9067, 0.709], ["O", 0.6194, 0.6314, 0.6059], ["O", 0.3658, 0.6766, 0.8921], ["O", 0.6871, 0.4839, 0.9203], ["O", 0.6635, 0.8893, 0.6066], ["O", 0.8427, 0.5749, 0.8096], ["Zr", 0.9528, 0.5932, 0.7562], ["O", 0.3669, 0.5083, 0.95], ["O", 0.1005, 0.1654, 0.5549], ["O", 0.6902, 0.1135, 0.7732], ["O", 0.801, 0.0057, 0.5601], ["O", 0.528, 0.1752, 0.5765], ["Zr", 0.5329, 0.7118, 0.8159], ["Zr", 0.0608, 0.4549, 0.8343], ["O", 0.0378, 0.9657, 0.7197], ["Zr", 0.6675, 0.1291, 0.5423], ["O", 0.2173, 0.7833, 0.7886], ["O", 0.8792, 0.6234, 0.9306], ["O", 0.8406, 0.8324, 0.9826], ["O", 0.1679, 0.7683, 0.5948], ["O", 0.1093, 0.9606, 0.8043], ["Zr", 0.8402, 0.2839, 0.6391], ["Zr", 0.286, 0.9434, 0.811], ["O", 0.3971, 0.8217, 0.8385], ["O", 0.5156, 0.8194, 0.7606], ["O", 0.894, 0.0802, 0.8291], ["O", 0.0151, 0.2012, 0.7675], ["Zr", 0.5082, 0.6026, 0.9199], ["O", 0.6996, 0.3904, 0.6489], ["O", 0.9251, 0.3051, 0.578], ["Zr", 0.4691, 0.3195, 0.5359], ["Zr", 0.8807, 0.7996, 0.9244], ["Zr", 0.272, 0.6694, 0.8373], ["O", 0.5454, 0.4819, 0.5271], ["O", 0.0865, 0.2897, 0.8522], ["O", 0.3856, 0.7803, 0.6112]]}, "definitions": "The barrier for holes is the channel's valence edge less the insulator's, and that for electrons is the insulator's conduction edge less the channel's. By our own rule, the glass's valence edge passes over one filled level for every 20 anions, which in oxides usually puts it 0.2 to 0.7 eV under the highest, and with nitrogen can put it further. Its conduction edge passes over up to as many empty levels that are spread over fewer than ten atoms.", "run_times": ["r²SCAN and HSE06 on the channel's crystal in our DFT code (8 atoms): 118 s on 16 vCPUs (AMD EPYC).", "melt, quench and vibrations of the glass with PET-MAD, 6 runs (99 atoms): 888 to 1,535 s each on 4 vCPUs (AMD EPYC, Intel Xeon).", "r²SCAN relaxation of the glass in our DFT code, 6 runs (99 atoms): 70 to 394 s each on 16 vCPUs (AMD EPYC, Intel Xeon).", "levels of the glass in our DFT code, once with HSE06 and twice with dielectric-dependent PBE0, 6 runs (99 atoms): 195 to 486 s each on 16 vCPUs (AMD EPYC, Intel Xeon).", "melt and quench of the insulator on the channel with PET-MAD, 10 runs (244 atoms): 581 to 1,944 s each on 16 vCPUs (AMD EPYC, Intel Xeon).", "r²SCAN relaxation of the stack in our DFT code, 10 runs (244 atoms): 250 to 656 s each on 16 vCPUs (AMD EPYC, Intel Xeon)."]}